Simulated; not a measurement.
{"formula": "ZrSe3", "space_group": "P2_1/m", "property": "one free layer's structure and bands, and the energy to peel it off the crystal", "method": {"name": "r²SCAN+rVV10, with HSE06 for the gap that is marked so", "program": "dft", "known_error": "In our tests its exfoliation energies lay within the wide scatter of measurements for three crystals and 35% under the one measurement for a fourth, the gaps of 11 monolayers were on average a fifth narrower than tunnelling spectra give on a substrate (which itself narrows them), and the ionisation energies of three dichalcogenides were within 0.15 eV of the usual values on a substrate, so that with the narrow gaps their affinities came out 0.4 to 0.6 eV too large, while wide-gap BN's ionisation energy was 1.5 eV too small. Those tests were all without HSE06."}, "notes": ["X lies along the layer's a, and Y along its b.", "The layer's values leave out spin–orbit coupling.", "The shortest contact between the crystal's layers is Se–Se.", "The layer was relaxed with about 14 Å of vacuum between its images, keeping its symmetry, and wasn't tested for distortions or unstable vibrations. Its cell is converged to about 0.3% by its stress, with any steps made between relaxations in fixed cells.", "The space group and the ground state are the bulk crystal's, as are the sizes of the errors in the later notes, though their warnings about the method hold for the layer too."], "caution": "Some of these results are doubtful; see the notes after them.", "structure": {"free_layer": {"layer_group_in_its_standard_setting": "pmmn", "cell": {"a": 3.761, "b": 5.449, "gamma": 90.0}, "columns": ["element", "x", "y", "height_Å"], "atoms": [["Zr", 0.75, 0.25, -1.473], ["Zr", 0.25, 0.75, 1.473], ["Se", 0.25, 0.0346, -3.103], ["Se", 0.25, 0.4654, -3.103], ["Se", 0.75, 0.75, -0.511], ["Se", 0.25, 0.25, 0.511], ["Se", 0.75, 0.5346, 3.103], ["Se", 0.75, 0.9654, 3.103]], "relaxed_in": "r²SCAN+rVV10"}, "bulk_crystal": {"cell": {"a": 5.438, "b": 3.762, "c": 9.494, "beta": 97.56}, "sites": [["Zr", "2e", 0.2144, 0.25, 0.3435], ["Se", "2e", 0.0445, 0.25, 0.8267], ["Se", "2e", 0.6141, 0.25, 0.8326], ["Se", "2e", 0.737, 0.25, 0.4456]], "relaxed_in": "r²SCAN+rVV10", "starting_structure": "a measured one from the Crystallography Open Database"}}, "values": {"exfoliation_energy_meV_per_Å2": 20.3, "exfoliation_energy_meV_per_atom": 52, "layer_band_gap_eV": 0.85, "layer_gap_is_direct": false, "layer_least_direct_gap_eV": 1.01, "layer_valence_top_at": "a point 0.2 of the way from Γ to Y", "layer_conduction_bottom_at": "a point near Y", "layer_band_gap_hse06_eV": 1.31, "layer_ionisation_energy_eV": 5.65, "layer_electron_affinity_eV": 4.79, "layer_magnetic_order": "none", "layer_thickness_between_outermost_nuclei_Å": 6.21, "layer_strain_when_freed_percent": {"least": 0.0, "greatest": 0.2}, "layer_spacing_in_the_crystal_Å": 9.41, "shortest_contact_between_layers_Å": 3.88}, "ground_state": {"method": "r²SCAN+rVV10", "program": "dft", "energy_above_hull_meV_per_atom": 0, "magnetic_order": "none"}, "notes_on_the_results": {"notes": ["Where the edges lie is less sure than the gap, since other valleys may come close.", "In HSE06, by the DFT code, at the same positions and without spin–orbit coupling, the layer's gap is 1.31 eV, direct or nearly so. The crystal's gap in HSE06 is 1.04 eV.", "The remaining notes are on the crystal's structure and ground state.", "At its size, the gap in r²SCAN+rVV10 is typically 20 to 40% too narrow, by our tests, and can be under half the real one."]}, "run_times": {"this_property": ["r²SCAN+rVV10 single point, 6 runs (8 atoms): from 19 s (192 k-points) to 32 s (48 k-points, cell with vacuum) on 4 vCPUs, summing to 2.4 min.", "r²SCAN+rVV10 single point (8 atoms, 192 k-points): 21 s on 16 vCPUs (AMD EPYC).", "r²SCAN+rVV10 relaxation in a fixed cell, 4 runs (8 atoms, 48 k-points, cell with vacuum): from 31 s (4 steps) to 49 s (5 steps) on 16 vCPUs, summing to 2.7 min.", "r²SCAN+rVV10 single point with band energies (8 atoms, 48 k-points, bands at 81 k-points, cell with vacuum): 13 s on 16 vCPUs (AMD EPYC).", "r²SCAN+rVV10 single point with band energies, 5 runs (8 atoms, 48 k-points, cell with vacuum): from 17 s (bands at 7 k-points) to 36 s (bands at 15 k-points) on 4 vCPUs, summing to 2.3 min.", "HSE06 single point with band energies (8 atoms, 42 k-points, bands at 4 k-points): 1.8 min on 32 vCPUs (Intel Xeon).", "HSE06 single point with band energies (8 atoms, 80 k-points, bands at 4 k-points): 60 s on 16 vCPUs (AMD EPYC).", "Together these used 2.4 vCPU-hours."]}}